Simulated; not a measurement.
{"formula": "Cu2SiSe3", "space_group": "Cc", "property": "point defect", "of": {"defect": "Cu vacancy", "site": ["Cu", "4a", 0, 0.0867, 0]}, "method": {"name": "HSE06 supercell at one k-point, with the atoms held where r²SCAN left them after a search in PBEsol, and corrected for its size", "program": "VASP 6.6.1, with our DFT code for the band gap and the permittivities, and pydefect 0.10.1 for the correction", "known_error": "This sort of defect wasn't checked systematically, but donors' levels deeper than 0.1 eV were 0.3 eV from measured ones on average, and anion vacancies' 0.5 eV."}, "notes": ["A shallow level's depth isn't the hybrid's own, since the model takes its mass and permittivity from the study in r²SCAN.", "The remaining notes are on the crystal's structure and ground state.", "r²SCAN puts Cu's and Ag's filled d levels too high, so such a compound's gap is typically 0.6 to 1.1 eV too narrow, and can close."], "caution": "Some of these results are doubtful; see the notes after them.", "structure": {"cell": {"a": 6.676, "b": 11.727, "c": 6.681, "beta": 108.48}, "sites": [["Cu", "4a", 0, 0.0867, 0], ["Cu", "4a", 0.0088, 0.2548, 0.5013], ["Si", "4a", 0.0262, 0.4151, 0.0227], ["Se", "4a", 0.3828, 0.4152, 0.1217], ["Se", "4a", 0.3876, 0.0786, 0.143], ["Se", "4a", 0.3875, 0.2418, 0.6251]], "relaxed_in": "r²SCAN", "starting_structure": "a calculated one from the Materials Project"}, "values": {"host_band_gap_eV": 1.4, "stable_charges": [0, -1], "transition_levels": [{"charges": "0/-1", "above_valence_band_eV": 0.05, "below_conduction_band_eV": 1.35, "kind": "shallow acceptor"}]}, "ground_state": {"method": "r²SCAN", "program": "our DFT code", "energy_above_hull_meV_per_atom": 19, "magnetic_order": "none"}, "notes_on_the_results": {"notes": ["Charges from +1 to −1 were calculated, in a supercell of 48 atoms whose images lie 10.2 Å apart. There, at one mean-value k-point, away from Γ, VASP relaxed seven defect structures with PBEsol, and then, with r²SCAN, the best at each charge that the defect held. A relaxation stops, often at its first step in the second functional, once it is predicted to gain under 4 meV more in the first or 8 meV in the second, and that gain is counted. One that runs out of steps may have up to 50 meV left. The size correction (after Kumagai and Oba) uses a static permittivity of 11.2 to 13.8 by axis. Of two sites it is on the one that is lowest at a charge of −1, by 0.01 eV in PBEsol. Its other charges were started only there, and on another site its levels may differ.", "VASP then ran HSE06 on two of the defect's structures and on the perfect cell, with the atoms held. Those are the states that were stable in r²SCAN or might become so, and the hybrid hasn't tested any other charge. The valence-band top is the perfect cell's highest level, moved by r²SCAN's step from its k-point to the true top, and the gap of 1.4 eV is HSE06's by our DFT code.", "As the Fermi level rises through the gap, the defect's charge goes from 0 to −1. (0/−1) is shallow: no deeper state of its hole was found, and a hydrogen-like model with a calculated band mass of 0.51 free-electron masses binds it by roughly 0.046 eV. No positive state was found to be stable in the gap.", "Counting from the valence-band top, the study from r²SCAN's energies, in the same gap, has (0/−1) shallow, about 0.046 eV from the valence-band top by a hydrogen-like model.", "At a charge of −1, its 4 nearest Se (at first 2.39 to 2.46 Å away) move about 0.1 Å inwards.", "In HSE06 some of the charge is in a band at a charge of 0, so that state is left out.", "These further numbers aren't settled. A state at a charge of 0 isn't counted, since some of the charge is in a band. If it is counted, then by HSE06's own states, at 0 and −1, (0/−1) lies 0.14 eV above the valence-band top. The energy of so spread a hole depends on the cell. At its one k-point, the perfect crystal's highest filled level lies 0.08 eV below the valence-band top, and the hole gains up to 0.13 eV by exchange with itself."]}, "run_times": {"this_property": ["Our DFT code, r²SCAN single point (12 atoms, 36 k-points): 16 s on 4 vCPUs (AMD EPYC).", "Our DFT code, HSE06 single point with band energies (12 atoms, 4×4×4 k-mesh, bands at 1 k-point): 2.0 min on 16 vCPUs (AMD EPYC).", "Our DFT code, r²SCAN single point with band energies (12 atoms, 80 k-points, bands at 4 k-points): 26 s on 4 vCPUs (AMD EPYC).", "Our DFT code, r²SCAN DFPT Γ-point phonons, permittivity and Born charges with their ground state (12 atoms, 180 k-points, 180-point k-mesh for the density and further k-points of its own for the field's response): 3.1 min on 16 vCPUs (AMD EPYC).", "pydefect, finite-size charge corrections, 7 runs: 2 to 3 s each on 4 vCPUs (AMD EPYC), summing to 19 s.", "Its runs, timed or not, include those on the perfect crystal, and the semilocal search for the defect's structures."]}}